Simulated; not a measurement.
{"material": "amorphous Ge₁₂Te₈₈", "family": "selector and phase-change alloys", "design": {"base": "Te", "second": "Ge", "second_percent": 12, "third": null, "third_percent": 0, "fourth": null, "fourth_percent": 0}, "nominal_atomic_percent": {"Ge": 12.0, "Te": 88.0}, "method": "One cell of this glass, which learned potentials quenched from the melt and DFT then relaxed. One cell's values scatter about the glass's. The melts were cooled under a load, which was chosen to bring six trial glasses near their measured densities. So fast a quench leaves more disorder than a real glass has, and the composition may really crystallise or unmix. The cells were relaxed in r²SCAN+rVV10 at one k-point, without spin, first by VASP and then more tightly by our DFT code, which moved this cell's atoms by up to 0.64 Å. The density, the neighbours, the spectrum and HSE06's levels are our DFT code's, of the cells as it left them. The moduli, the formation energy and any dielectric constant are VASP's, of the cells as VASP had left them. A cell counts as relaxed if no force is over 0.15 eV/Å. A learned potential proposes how the ions follow a strain or a field, and directions in which it slides are pinned. That can leave one cell's modulus a fifth too high. The moduli are Voigt's averages, an upper bound. Neighbours are counted within 0.4 Å of the sum of their covalent radii but not across four-membered rings, and their means are over the atoms. The mean bond length averages each kind of bond's median. The formation energy is from the elements' crystals and molecules, whose runs had their own cutoff and k-meshes, with no correction. The electrons' responses are plain r²SCAN's. The spectrum is our DFT code's, of independent electrons on a 2×2×2 mesh, with the empty bands raised by HSE06's shift. Tauc's line is fitted where α is 100,000 to 400,000 per cm. The index is at 1550 nm, from that spectrum alone. The index leaves out the defects' absorption, below the Tauc gap or under 0.25 eV in r²SCAN. A nearly gapless cell's index can be a fifth from the others'.", "check_against_measurements": {"summary": "Against measurements on chalcogenide films and glasses, this method's mean error, and its root-mean-square error in a change, were: density 3% low and 4% (32 cases, and 1 with no value); Young's modulus 14% low and 20% (32 cases); index 7% high and 11% (18 cases); dielectric constant κ 4% high and 24% (8 cases, and 2 with no value); Tauc gap 22% low and 29% (27 cases). Over amorphous materials of all sorts, they were 1% high and 2% for 50 bond lengths, and 1% high and 13% for 53 coordination numbers. Between like materials the Tauc gap did no better than predicting no change. There were too few cases to judge dielectric constant κ. No formation energy or thermal conductivity was compared. The check didn't have our DFT code's relaxation, spectra and levels, so the errors with those are untested.", "properties": {"density": {"bar": "met", "least_change_taken_as_resolved": "10%"}, "Young's modulus": {"bar": "missed, with an error in a change of 20%, against a bar of 13% and 44% for predicting no change", "least_change_taken_as_resolved": "22%"}, "refractive index": {"bar": "missed, with an error in a change of 11%, against a bar of 3.5% and 22% for predicting no change", "least_change_taken_as_resolved": "13%"}, "mean bond length": {"bar": "missed, with an error in a change of 2.7% among films, against a bar of 2% and 22% for predicting no change", "least_change_taken_as_resolved": "4%"}, "mean coordination number": {"bar": "missed, with an error in a change of 13% (15% among films), against a bar of 10% and 69% for predicting no change", "least_change_taken_as_resolved": "17%"}}, "failed": {"Tauc gap, between like materials": "an error in a change of 29%, against a bar of 9% and 24% for predicting no change"}}, "atoms_in_the_cell": {"Ge": 12, "Te": 88}, "density_g_per_cm3": 5.558, "youngs_modulus_gpa": null, "mean_coordination": 2.38, "mean_bond_length_angstrom": 2.748, "formation_energy_ev_per_atom": 0.095, "refractive_index": null, "tauc_gap_ev": 0.629, "bulk_modulus_gpa": null, "shear_modulus_gpa": null, "hse06_gap_between_levels_at_gamma_ev": null, "failures": ["It gave no response to a field. As VASP had left it, its gap in r²SCAN is under 0.25 eV, which is too narrow for a finite field."], "structure_from_the_learned_potential": {"cubic_cell_side_angstrom": 15.157, "positions_angstrom": {"Ge": [[14.33, 4.643, 11.949], [3.444, 11.094, 3.277], [12.462, 5.018, 3.749], [1.676, 15.1, 10.857], [0.298, 11.803, 11.514], [13.081, 11.706, 5.211], [12.946, 11.11, 1.307], [5.88, 10.661, 10.146], [6.705, 13.615, 8.647], [11.019, 8.707, 5.481], [0.95, 7.644, 11.843], [14.239, 8.197, 3.683]], "Te": [[1.175, 1.287, 13.061], [3.689, 8.539, 2.893], [4.684, 4.94, 1.363], [11.313, 11.504, 3.33], [2.573, 12.963, 12.02], [3.328, 9.295, 0.146], [4.529, 12.19, 8.501], [4.882, 10.051, 12.508], [4.691, 14.413, 1.685], [7.926, 4.643, 9.441], [12.685, 5.378, 10.088], [5.979, 0.402, 5.652], [11.209, 9.897, 14.828], [0.453, 2.318, 8.505], [13.758, 2.25, 12.821], [10.628, 3.375, 12.808], [1.886, 11.336, 5.415], [8.257, 5.997, 6.78], [14.821, 14.475, 9.303], [7.949, 12.339, 10.612], [6.933, 2.432, 7.52], [5.678, 11.975, 4.387], [7.465, 3.277, 12.042], [0.047, 10.081, 13.36], [7.589, 10.544, 2.76], [2.553, 3.075, 1.696], [4.693, 3.406, 12.382], [10.71, 3.39, 0.888], [4.88, 6.902, 10.672], [12.288, 15.092, 0.96], [0.907, 6.281, 4.307], [5.119, 4.837, 8.77], [3.143, 1.235, 9.123], [1.892, 4.73, 7.979], [9.861, 13.629, 0.634], [6.773, 8.475, 9.015], [13.814, 9.323, 6.043], [1.613, 4.948, 11.199], [2.662, 12.554, 1.255], [6.023, 14.039, 12.302], [3.341, 0.963, 3.422], [8.028, 8.453, 4.921], [4.628, 1.135, 14.031], [9.947, 8.178, 11.11], [2.67, 3.901, 5.356], [10.43, 0.395, 12.774], [2.157, 7.828, 7.214], [13.024, 0.251, 5.77], [10.99, 6.406, 6.984], [13.81, 4.026, 1.674], [14.057, 6.502, 13.838], [8.114, 13.966, 6.47], [7.451, 6.128, 13.824], [14.987, 1.678, 2.515], [3.637, 13.782, 5.839], [11.808, 7.407, 2.865], [5.656, 5.093, 3.974], [15.085, 9.726, 1.781], [11.804, 12.796, 7.25], [9.942, 0.196, 10.065], [7.28, 1.557, 2.905], [11.785, 2.209, 9.414], [7.394, 7.996, 0.811], [13.398, 13.429, 11.439], [6.916, 12.14, 0.334], [7.482, 0.71, 14.062], [8.059, 6.19, 2.877], [10.135, 6.401, 13.268], [14.027, 13.16, 0.102], [0.297, 1.899, 5.534], [8.088, 10.398, 7.164], [2.695, 8.901, 9.87], [15.011, 13.173, 4.351], [4.157, 9.307, 6.028], [1.086, 5.71, 0.247], [3.079, 6.935, 13.849], [9.355, 14.96, 3.263], [6.15, 0.79, 9.791], [13.973, 7.905, 9.762], [13.886, 5.428, 5.913], [10.455, 3.414, 3.795], [0.436, 10.705, 9.149], [10.717, 12.192, 13.351], [7.9, 3.17, 0.676], [12.542, 9.112, 11.964], [11.229, 2.174, 6.718], [7.456, 10.225, 13.608], [10.708, 10.225, 8.086]]}}, "structure_relaxed_by_dft": {"cubic_cell_side_angstrom": 15.348, "positions_angstrom": {"Ge": [[14.57, 4.62, 12.03], [3.553, 11.197, 3.216], [12.505, 5.103, 4.009], [1.704, 15.282, 11.084], [0.317, 11.869, 11.71], [13.304, 11.973, 5.39], [13.159, 11.168, 1.54], [5.976, 10.99, 10.356], [6.757, 13.88, 8.653], [11.201, 8.925, 5.567], [0.9, 7.713, 12.024], [14.421, 8.293, 3.85]], "Te": [[1.199, 1.362, 13.265], [3.851, 8.649, 2.872], [5.034, 4.018, 1.602], [11.551, 11.81, 3.498], [2.611, 13.073, 12.156], [3.395, 9.34, 0.098], [4.601, 12.419, 8.638], [5.044, 10.285, 12.695], [4.54, 14.537, 1.486], [7.987, 4.829, 9.76], [12.857, 5.366, 10.214], [5.976, 0.571, 5.579], [11.568, 9.504, 0.288], [0.531, 2.403, 8.508], [13.972, 2.277, 13.012], [11.025, 3.928, 13.282], [2.018, 11.46, 5.418], [8.483, 6.31, 6.878], [15.005, 14.703, 9.563], [8.038, 12.66, 10.627], [6.731, 2.521, 7.456], [5.773, 12.214, 4.258], [7.745, 3.183, 12.176], [15.226, 10.2, 13.56], [7.775, 10.795, 2.633], [2.429, 2.961, 1.798], [4.955, 3.343, 12.352], [10.818, 3.636, 0.979], [5.053, 7.4, 11.001], [12.614, 15.165, 1.012], [0.841, 6.295, 4.382], [5.287, 5.175, 9.205], [3.076, 1.214, 9.216], [2.042, 4.746, 7.953], [10.083, 13.924, 0.798], [6.815, 8.784, 9.2], [13.885, 9.514, 6.202], [1.627, 5.012, 11.204], [2.722, 12.501, 1.092], [5.832, 14.42, 12.422], [3.06, 0.645, 3.339], [8.088, 8.462, 5.07], [4.604, 1.146, 14.069], [9.984, 8.05, 11.158], [2.733, 3.99, 5.323], [10.431, 15.033, 12.89], [2.339, 7.964, 7.392], [13.162, 0.477, 5.962], [11.227, 6.681, 7.149], [13.807, 4.238, 1.843], [14.256, 6.549, 13.861], [8.04, 14.239, 6.388], [7.404, 6.29, 13.918], [14.94, 1.834, 2.533], [3.65, 13.85, 5.815], [11.972, 7.511, 3.035], [5.642, 5.284, 4.014], [0.013, 9.922, 2.072], [11.92, 13.027, 7.381], [10.373, 15.258, 10.147], [7.259, 1.669, 2.527], [12.069, 2.085, 9.691], [7.425, 8.003, 0.802], [13.666, 13.534, 11.66], [7.078, 12.145, 0.263], [7.91, 0.403, 13.909], [8.059, 6.167, 2.805], [10.168, 6.541, 13.623], [14.018, 13.044, 15.251], [0.229, 1.99, 5.577], [8.12, 10.595, 7.018], [2.616, 9.125, 9.923], [15.252, 13.423, 4.626], [4.233, 9.502, 6.071], [1.006, 5.802, 0.18], [3.218, 6.867, 14.246], [9.454, 0.048, 3.106], [6.194, 0.902, 9.705], [14.188, 7.878, 9.98], [14.107, 5.525, 6.056], [10.431, 3.6, 4.01], [0.338, 10.882, 9.299], [10.842, 11.413, 13.79], [8.053, 3.24, 0.346], [12.331, 9.42, 11.645], [11.349, 2.307, 7.028], [8.012, 10.566, 13.535], [10.715, 10.557, 8.073]]}}, "structure_as_vasp_had_left_it": {"cubic_cell_side_angstrom": 15.328, "positions_angstrom": {"Ge": [[14.533, 4.68, 12.051], [3.542, 11.216, 3.264], [12.546, 5.123, 3.799], [1.65, 15.275, 11.056], [0.352, 11.832, 11.567], [13.282, 11.909, 5.318], [13.164, 11.274, 1.425], [6.026, 10.843, 10.328], [6.797, 13.807, 8.7], [11.149, 8.846, 5.428], [1.06, 7.654, 11.964], [14.423, 8.308, 3.713]], "Te": [[1.093, 1.304, 13.266], [3.877, 8.68, 2.866], [4.797, 4.438, 1.537], [11.521, 11.776, 3.406], [2.595, 13.079, 12.129], [3.332, 9.444, 0.099], [4.655, 12.309, 8.627], [5.015, 10.178, 12.658], [4.549, 14.538, 1.533], [8.065, 4.663, 9.642], [12.871, 5.432, 10.183], [6.017, 0.495, 5.624], [11.491, 9.771, 0.045], [0.581, 2.453, 8.501], [13.881, 2.322, 12.992], [10.914, 3.939, 13.13], [2.0, 11.446, 5.452], [8.47, 6.13, 6.898], [14.977, 14.687, 9.471], [8.053, 12.566, 10.68], [6.949, 2.446, 7.513], [5.781, 12.19, 4.347], [7.734, 3.262, 12.298], [0.009, 10.189, 13.489], [7.924, 10.674, 2.803], [2.389, 2.953, 1.816], [4.941, 3.424, 12.581], [10.685, 3.614, 0.889], [5.039, 7.13, 10.832], [12.443, 15.23, 1.191], [0.89, 6.327, 4.3], [5.33, 4.947, 9.035], [3.106, 1.233, 9.251], [2.071, 4.855, 7.947], [9.946, 13.825, 0.824], [6.873, 8.644, 9.149], [13.854, 9.444, 6.1], [1.636, 4.942, 11.229], [2.637, 12.57, 1.198], [5.794, 14.364, 12.424], [3.143, 0.74, 3.393], [8.034, 8.449, 5.001], [4.565, 1.091, 14.089], [10.033, 8.103, 11.391], [2.728, 4.016, 5.322], [10.366, 15.12, 12.896], [2.293, 7.901, 7.156], [13.15, 0.461, 5.999], [11.207, 6.621, 7.045], [13.846, 4.17, 1.676], [14.33, 6.602, 13.927], [8.107, 14.169, 6.441], [7.28, 6.229, 13.921], [14.874, 1.744, 2.472], [3.721, 13.844, 5.864], [11.999, 7.53, 2.834], [5.581, 5.251, 4.096], [0.012, 9.958, 1.925], [11.888, 12.912, 7.337], [10.414, 15.218, 10.146], [7.202, 1.712, 2.671], [12.008, 2.138, 9.655], [7.411, 7.987, 0.805], [13.593, 13.378, 11.449], [6.802, 11.98, 0.523], [7.797, 0.342, 14.001], [8.023, 6.156, 2.84], [10.099, 6.532, 13.697], [13.994, 13.305, 15.308], [0.237, 1.962, 5.641], [8.137, 10.499, 7.082], [2.691, 8.928, 9.818], [15.244, 13.391, 4.619], [4.27, 9.491, 6.02], [1.12, 5.77, 0.208], [3.206, 7.011, 14.118], [9.415, 0.211, 3.2], [6.249, 0.865, 9.757], [14.144, 7.966, 9.937], [14.056, 5.566, 5.921], [10.486, 3.579, 3.895], [0.47, 10.806, 9.181], [10.665, 11.939, 13.838], [7.883, 3.355, 0.492], [12.684, 9.16, 12.096], [11.313, 2.31, 6.988], [7.779, 10.659, 13.661], [10.783, 10.39, 8.006]]}}, "notes_on_the_results": {"why_null": "Values of hse06_gap_between_levels_at_gamma_ev and refractive_index that aren't known to be sound are left out. Values of youngs_modulus_gpa, bulk_modulus_gpa and shear_modulus_gpa that aren't known to be sound are left out."}, "run_times": ["melt and quench on a learned NEP in LAMMPS, and an anneal on PET-MAD-S 1.6, 6 runs (100 atoms): 767 to 1,042 s each on 4 vCPUs (AMD EPYC, Intel Xeon).", "r²SCAN+rVV10 relaxation in our DFT code, 6 runs (100 atoms): 107 to 411 s each on 8 vCPUs (AMD EPYC, Intel Xeon).", "r²SCAN optical spectrum and HSE06 levels in our DFT code, 6 runs (100 atoms): 332 to 898 s each on 16 vCPUs (Intel Xeon)."]}